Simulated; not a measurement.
{"conductor": "Ir (fcc)", "boundary": "Σ5 (210)[001] symmetric tilt boundary", "disorientation_deg": 36.9, "guest": "Cu", "series": ["The resistance that guests add to the Σ5 (210)[001] symmetric tilt boundary of Ir (fcc)", "The resistance that Cu adds to conductors' grain boundaries"], "method": "Landauer transmission at zero bias between two semi-infinite perfect crystals, from plane-wave PAW DFT in our DFT code, in r²SCAN, PBEsol, LAK (the meta-GGA of Lebeda, Aschebrock and Kümmel) and PBEsol+SOC (with spin–orbit coupling), all on one structure. The junction's potential comes from a slab of 55 atoms, with about 15 Å or more of each crystal, k-points that span 38 Å or more, a Gaussian smearing of 0.1 eV and no search for lower electronic states. Each crystal's potential comes from a bulk run of its own. The plane waves fade out smoothly around 570 eV in r²SCAN, 360 eV in PBEsol, 570 eV in LAK and 360 eV in PBEsol+SOC. The conductance per area, G, is averaged over the electrons' energies at 300 K, with the atoms at rest, and is summed over 922 inequivalent k-points in r²SCAN, which the program refined. With G₁ and G₂ the perfect crystals' ballistic conductances, the specific resistance is 1/G − (1/G₁ + 1/G₂)/2, a formula that takes the arriving electrons' directions to be randomised. 1 fΩ m² is 10⁻¹⁵ Ω m². Those sizes and methods are of the cell with 6.05 guests per nm². The clean boundary has the same cutoffs, in its own repeat.", "structure_found_by": "The clean boundary is flat, ordered and at 0 K. 5,099 trials on interatomic potentials, ranked by the learned potential PET-MAD, proposed its forms. r²SCAN relaxed the best in a periodic bicrystal, whose boundaries are about 13 Å apart, and this is the lowest that ended soundly, or the simplest that ties with it. It was then set between two perfect crystals at r²SCAN's lattice, which were held at the offset of that bicrystal's grains, and r²SCAN relaxed the 18 Å between them again, in a slab with about 7 Å or more of each. At 1.21 guests per nm², a learned potential proposed the guest's sites, r²SCAN relaxed 6 of them, and the lowest sound one was taken. Each denser cell starts from that site in a smaller repeat, with no new search, so it needn't be the lowest form at its coverage, and whether it would form wasn't calculated. Every cell was relaxed as a bicrystal with guests at one of its two boundaries, whose grains could part and slide, and then between perfect crystals as the clean one was. The guests are an ordered array, and not a random one. The dilute guest had no moment over 0.1 μB, so no cell has spin.", "tests": "On 15 ordered grain boundaries in 11 conductors, 25 Å of each crystal in the slab changed the resistance by at most 0.5%. Relaxing a region about 10 Å thicker around each of those boundaries changed its resistance by at most 2%. As a second code, SIESTA with TBtrans repeated 200 of our smaller ordered boundaries in PBEsol, on the same structures and by the same formula. Of those, 95 had a guest, and 183 were drawn at random. It gave no result on 2 more. Our DFT code's whole resistance differed from SIESTA's by a median 1.3%, and by at most 20%. In seven null tests, in which the guest was the host's own atom in a shaken supercell, the resistance came within 1.5% of the clean boundary's, and our margin for a real change is twice that. Without the refined run, what the guests add in the main method moved by a median 0.2% of the clean boundary's resistance, and by at most 3%, in 51 cells of 19 cases. A null test at copper's coherent twin was then 3.6% off, so without that run the margin is 7% at a boundary that reflects under a tenth.", "lab_check": "We found no usable measurement of what a known amount of an impurity adds to a boundary's resistance. On elemental metals' clean boundaries this method missed its lab check, as in earlier studies, since real polycrystals resisted up to several times as much.", "the_dilute_site": {"about": "In r²SCAN, PBEsol and RPBE, on r²SCAN's structures, scaled to each method's lattice, at a fixed length and at 0 K. A negative energy favours the boundary over the guest's lowest site in the bulk. In 20 tests, twice the area moved such an energy by about 0.04 eV on average (3 to 6% of the mean size), and by 0.2 eV at most. The lab check above isn't of these energies.", "sort": "in place of Ir", "distance_from_the_boundary's_plane_A": 3.74, "segregation_energy_eV": {"r²SCAN": -0.21, "PBEsol": -0.2, "RPBE": -0.18}}, "by_coverage": [{"guests_per_nm2": 1.21, "guests'_spacing_along_their_rows_and_between_those_A": [8.6, 9.6], "doubts": ["Some of these results are doubtful; see the notes after them."], "results": {"r²SCAN": {"specific_resistance_fOhm_m2": 0.574, "conductance_per_fOhm_m2": 0.9422, "perfect_crystal's_ballistic_conductance_per_fOhm_m2": 2.05, "percent_of_channels_reflected": 54.1, "program's_estimate_of_the_k_sum's_error_in_the_conductance_percent": 0.8}, "PBEsol": {"specific_resistance_fOhm_m2": 0.56, "conductance_per_fOhm_m2": 0.9574, "perfect_crystal's_ballistic_conductance_per_fOhm_m2": 2.07, "percent_of_channels_reflected": 53.6, "program's_estimate_of_the_k_sum's_error_in_the_conductance_percent": 0.8}, "LAK": {"specific_resistance_fOhm_m2": 0.609, "conductance_per_fOhm_m2": 0.9052, "perfect_crystal's_ballistic_conductance_per_fOhm_m2": 2.02, "percent_of_channels_reflected": 55.2, "program's_estimate_of_the_k_sum's_error_in_the_conductance_percent": 0.9}, "PBEsol+SOC": {"specific_resistance_fOhm_m2": 0.606, "conductance_per_fOhm_m2": 0.8951, "perfect_crystal's_ballistic_conductance_per_fOhm_m2": 1.96, "percent_of_channels_reflected": 54.2, "program's_estimate_of_the_k_sum's_error_in_the_conductance_percent": 0.9}}, "clean_boundary's_specific_resistance_fOhm_m2": {"r²SCAN": 0.456, "PBEsol": 0.448, "LAK": 0.485, "PBEsol+SOC": 0.496}, "added_resistance_fOhm_m2": {"r²SCAN": 0.118, "PBEsol": 0.112, "LAK": 0.125, "PBEsol+SOC": 0.11}, "added_as_percent_of_the_clean": {"r²SCAN": 26, "PBEsol": 25, "LAK": 26, "PBEsol+SOC": 22}, "agreement": "All 4 methods with a value have it raise the resistance, by 22% to 26%.", "in_r²SCAN": {"guest's_neighbours_within_1.25_times_its_shortest_bonds_A": {"Ir": [2.61, 2.66, 2.68, 2.68, 2.68, 2.68, 2.71, 2.73, 2.76, 2.76, 2.78, 2.78]}, "widening_over_the_clean_boundary_A": -0.02, "grains'_slide_from_the_start_A": 0.13, "largest_change_in_a_distance_under_3.5_A_from_the_start_A": 0.07, "guest's_Bader_charge_e": 0.38}, "notes_on_the_results": {"doubts": ["In r²SCAN and PBEsol and LAK and PBEsol+SOC this cell or the clean one lacks the second, refined self-consistent run, so their difference is less sure.", "In the transmission's longer slab r²SCAN leaves a force of 0.11 eV/Å on a relaxed atom."]}}, {"guests_per_nm2": 3.03, "guests'_spacing_along_their_rows_and_between_those_A": [4.7, 7.0], "doubts": ["Some of these results are doubtful; see the notes after them."], "results": {"r²SCAN": {"specific_resistance_fOhm_m2": 0.739, "conductance_per_fOhm_m2": 0.8143, "perfect_crystal's_ballistic_conductance_per_fOhm_m2": 2.05, "percent_of_channels_reflected": 60.2, "program's_estimate_of_the_k_sum's_error_in_the_conductance_percent": 0.8}, "PBEsol": {"specific_resistance_fOhm_m2": 0.719, "conductance_per_fOhm_m2": 0.8307, "perfect_crystal's_ballistic_conductance_per_fOhm_m2": 2.06, "percent_of_channels_reflected": 59.7, "program's_estimate_of_the_k_sum's_error_in_the_conductance_percent": 0.8}, "LAK": {"specific_resistance_fOhm_m2": 0.786, "conductance_per_fOhm_m2": 0.7804, "perfect_crystal's_ballistic_conductance_per_fOhm_m2": 2.02, "percent_of_channels_reflected": 61.3, "program's_estimate_of_the_k_sum's_error_in_the_conductance_percent": 0.8}, "PBEsol+SOC": {"specific_resistance_fOhm_m2": 0.761, "conductance_per_fOhm_m2": 0.7863, "perfect_crystal's_ballistic_conductance_per_fOhm_m2": 1.96, "percent_of_channels_reflected": 59.8, "program's_estimate_of_the_k_sum's_error_in_the_conductance_percent": 0.8}}, "clean_boundary's_specific_resistance_fOhm_m2": {"r²SCAN": 0.456, "PBEsol": 0.448, "LAK": 0.485, "PBEsol+SOC": 0.496}, "added_resistance_fOhm_m2": {"r²SCAN": 0.284, "PBEsol": 0.271, "LAK": 0.301, "PBEsol+SOC": 0.264}, "added_as_percent_of_the_clean": {"r²SCAN": 62, "PBEsol": 60, "LAK": 62, "PBEsol+SOC": 53}, "agreement": "All 4 methods with a value have it raise the resistance, by 53% to 62%.", "in_r²SCAN": {"guest's_neighbours_within_1.25_times_its_shortest_bonds_A": {"Ir": [2.59, 2.64, 2.67, 2.67, 2.68, 2.68, 2.7, 2.71, 2.75, 2.76, 2.78, 2.8]}, "widening_over_the_clean_boundary_A": -0.06, "grains'_slide_from_the_start_A": 0.16, "largest_change_in_a_distance_under_3.5_A_from_the_start_A": 0.18, "guest's_Bader_charge_e": 0.38}, "notes_on_the_results": {"doubts": ["In r²SCAN and PBEsol and LAK and PBEsol+SOC this cell or the clean one lacks the second, refined self-consistent run, so their difference is less sure.", "In the transmission's longer slab r²SCAN leaves a force of 0.11 eV/Å on a relaxed atom."]}}, {"guests_per_nm2": 6.05, "guests'_spacing_along_their_rows_and_between_those_A": [3.8, 4.3], "doubts": ["Some of these results are doubtful; see the notes after them."], "results": {"r²SCAN": {"specific_resistance_fOhm_m2": 0.987, "conductance_per_fOhm_m2": 0.6781, "perfect_crystal's_ballistic_conductance_per_fOhm_m2": 2.05, "percent_of_channels_reflected": 66.9, "program's_estimate_of_the_k_sum's_error_in_the_conductance_percent": 0.8}, "PBEsol": {"specific_resistance_fOhm_m2": 0.957, "conductance_per_fOhm_m2": 0.6939, "perfect_crystal's_ballistic_conductance_per_fOhm_m2": 2.06, "percent_of_channels_reflected": 66.4, "program's_estimate_of_the_k_sum's_error_in_the_conductance_percent": 0.8}, "LAK": {"specific_resistance_fOhm_m2": 1.06, "conductance_per_fOhm_m2": 0.6451, "perfect_crystal's_ballistic_conductance_per_fOhm_m2": 2.02, "percent_of_channels_reflected": 68.1, "program's_estimate_of_the_k_sum's_error_in_the_conductance_percent": 0.8}, "PBEsol+SOC": {"specific_resistance_fOhm_m2": 0.991, "conductance_per_fOhm_m2": 0.6656, "perfect_crystal's_ballistic_conductance_per_fOhm_m2": 1.96, "percent_of_channels_reflected": 66.0, "program's_estimate_of_the_k_sum's_error_in_the_conductance_percent": 0.8}}, "clean_boundary's_specific_resistance_fOhm_m2": {"r²SCAN": 0.456, "PBEsol": 0.448, "LAK": 0.485, "PBEsol+SOC": 0.496}, "added_resistance_fOhm_m2": {"r²SCAN": 0.532, "PBEsol": 0.509, "LAK": 0.571, "PBEsol+SOC": 0.495}, "added_as_percent_of_the_clean": {"r²SCAN": 117, "PBEsol": 114, "LAK": 118, "PBEsol+SOC": 100}, "agreement": "All 4 methods with a value have it raise the resistance, by 100% to 118%.", "in_r²SCAN": {"guest's_neighbours_within_1.25_times_its_shortest_bonds_A": {"Ir": [2.57, 2.61, 2.67, 2.67, 2.68, 2.68, 2.7, 2.71, 2.77, 2.77, 2.78, 2.78]}, "widening_over_the_clean_boundary_A": -0.13, "grains'_slide_from_the_start_A": 0.19, "largest_change_in_a_distance_under_3.5_A_from_the_start_A": 0.12, "guest's_Bader_charge_e": 0.37}, "notes_on_the_results": {"doubts": ["In r²SCAN and PBEsol and LAK and PBEsol+SOC this cell or the clean one lacks the second, refined self-consistent run, so their difference is less sure.", "In the transmission's longer slab r²SCAN leaves a force of 0.14 eV/Å on a relaxed atom."]}}], "the_boundary": {"about": "In r²SCAN, for the clean boundary in the periodic bicrystal. A bond joins atoms within 3.28 Å. An atom is disturbed if its neighbours lie, as a root mean square, over a tenth of the shortest bond from their places in either grain.", "lattice_constants_A": [3.845, 3.845, 3.845], "energy_J_m2": 1.634, "excess_volume_A3_per_A2": 0.4, "repeat's_area_A2": 16.5, "the_boundary's_plane_is": "a mirror", "disturbed_atoms_per_nm2": 30.3, "net_bonds_missing_per_nm2": 18.2, "shortest_distances_A": {"bicrystal": {"Ir–Ir": 2.41}, "bulk": {"Ir–Ir": 2.72}}}, "structure_at_6.05_guests_per_nm2": {"guest's_place_among_the_atoms_between_counted_from_0": 6, "repeat_in_the_plane_A": [[3.845, 0.0, 0.0], [1.9225, 4.2988, 0.0]], "lower_crystal": {"fills_the_heights_below_A": 4.046, "vectors_A": [[-3.845, 0.0, 0.0], [-1.9225, -4.2988, 0.0], [-1.9225, -1.7195, 0.8598]], "atoms_A": [["Ir", 3.848, 1.355, 7.055]]}, "atoms_between_A": [["Ir", 3.848, 2.225, 4.488], ["Ir", 1.925, 0.497, 5.332], ["Ir", 1.925, 3.072, 6.208], ["Ir", 3.847, 1.351, 7.038], ["Ir", 3.847, 3.923, 7.9], ["Ir", 1.925, 2.238, 8.77], ["Cu", 3.847, 0.545, 9.522], ["Ir", 3.847, 3.08, 10.442], ["Ir", 1.924, 1.37, 11.352], ["Ir", 1.925, 3.965, 11.938], ["Ir", 3.845, 2.016, 13.246], ["Ir", 1.922, 3.679, 14.341], ["Ir", 1.923, 1.165, 15.02], ["Ir", 3.845, 2.873, 15.923], ["Ir", 3.845, 0.298, 16.803], ["Ir", 1.922, 2.004, 17.637], ["Ir", 3.845, 3.729, 18.5], ["Ir", 3.845, 1.148, 19.387], ["Ir", 1.922, 2.861, 20.213], ["Ir", 1.922, 0.286, 21.08], ["Ir", 3.844, 2.014, 21.953]], "upper_crystal": {"fills_the_heights_above_A": 22.371, "vectors_A": [[3.845, 0.0, 0.0], [1.9225, 4.2988, 0.0], [1.9225, 1.7195, 0.8598]], "atoms_A": [["Ir", 1.922, 2.865, 20.222]]}}, "run_times": ["r²SCAN relaxation between two leads, in our DFT code, 2 runs (37 atoms): 56 to 106 s each on 16 vCPUs (AMD EPYC).", "r²SCAN relaxation of a bicrystal and its third vector, in our DFT code (150 atoms): 301 s on 32 vCPUs (AMD EPYC).", "r²SCAN relaxation of a bicrystal and its third vector, in our DFT code (150 atoms): 14 s on one H100.", "r²SCAN relaxation between two leads, in our DFT code (185 atoms): 49 s on one H100.", "r²SCAN transmission in our DFT code, 2 runs (110 to 275 atoms): 105 to 367 s each on one H100.", "PBEsol transmission in our DFT code, 2 runs (110 to 275 atoms): 76 to 259 s each on one H100.", "LAK transmission in our DFT code, 2 runs (110 to 275 atoms): 102 to 360 s each on one H100.", "PBEsol+SOC transmission in our DFT code, 2 runs (110 to 275 atoms): 343 to 1,805 s each on one H100.", "r²SCAN transmission in our DFT code, 2 runs (55 atoms): 413 to 741 s each on 16 vCPUs (AMD EPYC).", "PBEsol transmission in our DFT code, 2 runs (55 atoms): 327 to 457 s each on 16 vCPUs (AMD EPYC).", "LAK transmission in our DFT code, 2 runs (55 atoms): 448 to 732 s each on 16 vCPUs (AMD EPYC).", "PBEsol+SOC transmission in our DFT code, 2 runs (55 atoms): 2,669 to 5,261 s each on 32 vCPUs (Intel Xeon).", "r²SCAN relaxation of a bicrystal and its third vector, in our DFT code, 4 runs (30 to 60 atoms): 53 to 273 s each on 16 vCPUs (AMD EPYC, Intel Xeon).", "r²SCAN relaxation between two leads, in our DFT code (74 atoms): 148 s on 32 vCPUs (AMD EPYC)."]}